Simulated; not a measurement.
{"formula": "CsThMo2O8Cl", "space_group": "P2_1/c", "property": "Bader charges", "method": {"name": "r²SCAN, with Bader's analysis of the density", "program": "our DFT code", "known_error": "In our tests on over 100 crystals, our DFT code's and VASP's mean charges of an element differed by 0.01 e in the median, and by about 0.3 e at most, in perchlorates, where our DFT code's match a calculation with all the electrons."}, "notes": ["Sites are numbered by element in the order of the structure's list, and are given only where an element's atoms differ by 0.05 e or more.", "A Bader charge is not an oxidation state: in a salt it's usually smaller, and in an alloy it also counts how the atoms share the space.", "Our own script averages the atoms' charges, and gives any maximum of the density on a bond between two like atoms of a non-metal or metalloid to those atoms.", "The values leave out spin–orbit coupling.", "The remaining notes are on the crystal's structure and ground state.", "In a wide-gap oxide of Ti, V, Nb, Ta, Mo or W, the gap in r²SCAN is typically 0 to 15% below the measured edge of absorption, by our tests."], "values": {"mean_charges_e": {"Cs": 0.9, "Th": 2.92, "Mo": 2.74, "O": -1.07, "Cl": -0.77}, "charges_of_unlike_sites_e": {"O1": -0.94, "O2": -1.12, "O3": -1.11, "O4": -1.08, "O5": -1.06, "O6": -1.1, "O7": -1.08, "O8": -1.06}, "mean_basin_volumes_Å3": {"Cs": 38.4, "Th": 17.4, "Mo": 10.9, "O": 16.9, "Cl": 33.9}}, "structure": {"cell": {"a": 10.322, "b": 10.086, "c": 9.723, "beta": 96.27}, "sites": [["Cs", "4e", 0.0183, 0.2216, 0.0058], ["Th", "4e", 0.3327, 0.5341, 0.1951], ["Mo", "4e", 0.2935, 0.5917, 0.7893], ["Mo", "4e", 0.4183, 0.2225, 0.0035], ["O", "4e", 0.2299, 0.0315, 0.1806], ["O", "4e", 0.2404, 0.7498, 0.7201], ["O", "4e", 0.2473, 0.5729, 0.9606], ["O", "4e", 0.3037, 0.1813, 0.5841], ["O", "4e", 0.3278, 0.1131, 0.8888], ["O", "4e", 0.4662, 0.5854, 0.7995], ["O", "4e", 0.4695, 0.6303, 0.3836], ["O", "4e", 0.492, 0.6717, 0.0944], ["Cl", "4e", 0.0661, 0.0056, 0.7255]], "relaxed_in": "r²SCAN", "starting_structure": "a measured one from the Crystallography Open Database"}, "ground_state": {"method": "r²SCAN", "program": "our DFT code", "energy_above_hull_meV_per_atom": 0, "magnetic_order": "none"}, "run_times": {"this_property": ["Our DFT code, r²SCAN single point with Bader charges (52 atoms, 40 k-points): 47 s on 16 vCPUs (Intel Xeon)."]}}